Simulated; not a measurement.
{"formula": "BaSrBiAt", "space_group": "R3m", "property": "relaxed structure and formation energy", "method": {"name": "r²SCAN+rVV10", "program": "dft", "known_error": "On compounds with a large volume per atom in our tests, it missed measured formation enthalpies by 0.06 eV per atom and volumes by 1.7% on average."}, "notes": ["A learned potential took the relaxation's first steps, and DFT finished it. No distortion of lower symmetry was looked for, except any that an order of spins or orbitals brings, so the crystal may be unstable against one.", "The values with spin–orbit coupling rest on a further run, with no atom moved. All the others leave it out. In our tests on four compounds of Pb, formation energies lay 0.12 eV per atom below measured enthalpies on average without the coupling, and 0.03 below with it.", "The hull is built from a list of measured and predicted phases of these elements, in the same method. Most of those were relaxed by a learned potential and then loosely by DFT, which in a few left the potential's cell as it was.", "Our list of phases has no other structure of this formula, so none was compared.", "Nearly all the compounds of At from which the hull is built are copies of like elements' compounds, so a missing competing phase is likelier than usual.", "Spin–orbit coupling, left out unless a result names it, is strong in At. In our r²SCAN tests it raised four astatides' formation energies by 0.2 eV per At atom, lowered KAtF₄'s by as much, and narrowed the astatides' gaps by up to 0.9 eV.", "Astatine has no stable isotope, so this crystal is radioactive.", "Its two gaps alone don't show whether spin–orbit coupling has inverted the bands.", "Without spin–orbit coupling, the gap in r²SCAN+rVV10 of a compound of Pb, Bi or Po can be far wider than the real one, as it is in PbTe and Bi₂Te₃.", "With spin–orbit coupling a gap in r²SCAN+rVV10 is usually too narrow, unless the bands are inverted, so it needn't be nearer the real one than the gap without."], "structure": {"cell": {"a": 5.023, "c": 24.458}, "sites": [["Ba", "3a", 0, 0, 0], ["Sr", "3a", 0, 0, 0.4756], ["Bi", "3a", 0, 0, 0.7423], ["At", "3a", 0, 0, 0.2344]], "relaxed_in": "r²SCAN+rVV10", "before_relaxation": {"source": "a guess, made by putting other elements into another crystal's structure, with its cell estimated from like compounds, by learned potentials and a fit to DFT's volumes", "space_group": "R3m", "cell": {"a": 5.044, "c": 24.508}, "sites": [["Ba", "3a", 0, 0, 0], ["Sr", "3a", 0, 0, 0.4731], ["Bi", "3a", 0, 0, 0.7418], ["At", "3a", 0, 0, 0.2316]]}}, "values": {"formation_energy_eV_per_atom": -1.431, "energy_above_hull_meV_per_atom": 7, "band_gap_eV": 1.25, "gap_is_direct": false, "least_direct_gap_eV": 1.26, "density_g_per_cm3": 6.0, "volume_Å3_per_atom": 44.54, "magnetic_order": "none", "formation_energy_with_spin_orbit_eV_per_atom": -1.364, "band_gap_with_spin_orbit_eV": 0.75, "least_direct_gap_with_spin_orbit_eV": 0.78, "dimensions_of_bonding": 3, "is_polar": true, "nearest_neighbours_Å": {"Sr–Bi": 3.33, "Ba–Bi": 3.44, "Sr–At": 3.67}, "neighbours": {"Ba": "3 Bi at 3.44 Å and 3 At at 3.78 Å", "Sr": "3 Bi at 3.33 Å and 3 At at 3.67 Å", "Bi": "3 Sr at 3.33 Å and 3 Ba at 3.44 Å", "At": "3 Sr at 3.67 Å and 3 Ba at 3.78 Å [AtSr₃Ba₃ octahedron, angles 83 to 95°]"}, "lowest_mixture_of_other_formulas": [{"formula": "Ba2BiAt", "space_group": "R-3m", "share_of_atoms": 0.5, "formation_energy_eV_per_atom": -1.49, "structure_is_by_analogy": true}, {"formula": "Sr2BiAt", "space_group": "C2/c", "share_of_atoms": 0.5, "formation_energy_eV_per_atom": -1.386, "structure_is_by_analogy": true}], "energy_above_that_mixture_meV_per_atom": 7}, "notes_on_the_results": {"notes": ["The formation energy is relative to bcc Ba, fcc Sr (ferromagnetic in r²SCAN+rVV10, unlike the real metal; the moments lower that metal by about 8 meV per Sr atom), rhombohedral Bi and solid At₂ (a calculated form, as the solid has never been made).", "The relaxed crystal is itself among the listed phases, one built by analogy with a form of BaSrBiI.", "No moments survive from a start with parallel spins.", "The band gap is indirect, from Γ to the zone-boundary point k = (0, 0.5, 1). The least direct gap lies at Γ. Here k is in the reciprocal axes of the conventional cell."]}, "run_times": {"relaxation_and_ground_state": ["The learned potential PET-MAD, first guess at the structure, which DFT may not use (4 atoms): 13 s on 4 vCPUs (AMD EPYC).", "r²SCAN+rVV10 single point, 2 runs (4 atoms): 24 s (32 k-points) and 43 s (49 k-points, spin-polarised) on 4 vCPUs (Intel Xeon).", "r²SCAN+rVV10 relaxation, 2 runs (4 atoms): 2.5 min (256 k-points, 6 steps) and 3.6 min (49 k-points, 14 steps) on 4 vCPUs (Intel Xeon).", "r²SCAN+rVV10 single point with band energies, 2 runs (4 atoms, 64 k-points): 23 s (bands at 8 k-points) and 35 s (bands at 35 k-points) on 4 vCPUs (Intel Xeon).", "r²SCAN+rVV10+SOC single point with band energies (4 atoms, 32 k-points, bands at 8 k-points): 63 s on 4 vCPUs (Intel Xeon).", "r²SCAN+rVV10+SOC single point with band energies (4 atoms, 32 k-points, with a search for the band edges over many further k-points): 34 s on 16 vCPUs (AMD EPYC).", "Together these used 47 vCPU-minutes."]}}